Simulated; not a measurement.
{"subject": "Segregation of Ru in place of Ir to the Σ5 (310)[001] symmetric tilt boundary of IrAl (CsCl type)", "series": ["Guests in place of Ir at the Σ5 (310)[001] symmetric tilt boundary of IrAl (CsCl type), in which the guest changes", "Ru in place of Ir at the grain boundaries of IrAl (CsCl type), in which the boundary changes"], "method": "Plane-wave PAW r²SCAN, at a cutoff of 570 eV, with no spin–orbit coupling, zero-point energy or entropy. The periodic cell has 156 sites and one guest for every 0.85 nm² of the boundary, 9.0 Å from its images. Its size is fixed, and its second boundary, whose atoms are held, is 12.8 Å away. The learned potential PET-MAD proposed forms at the boundary from 31 starts. r²SCAN relaxed 4 of those forms, mostly the likeliest to be lowest. The perfect crystal, in a cell of 128 sites, was searched likewise. Throughout, the perfect crystal included, the guest replaces one Ir atom. It may prefer another sort of site, which isn't compared here. A guest beside a vacancy wasn't tried, and a large one may lie lower there. Relaxations ran to 0.015 eV/Å, looser than the program's default, on 4 k-points with a Gaussian smearing of 0.25 eV. Each energy is a single point on 26 k-points, at a smearing of 0.15 eV, with a search for lower electronic states, extrapolated to no smearing. In those the program solves a few k-points and interpolates to the rest, which isn't its default, and the search's trials take a coarser mesh. The other cells' meshes are about as dense. The other methods are such single points on r²SCAN's lowest structures, scaled to their own volume of IrAl: PBEsol (360 eV, lengths × 0.9984) and RPBE (360 eV, lengths × 1.0128). Neighbours are an element's atoms up to 1.25 times as far as its nearest. A Bader charge is left out where the program warned that the basins are ill-defined. A segregation energy is a form's energy less that of the guest's lowest form in the perfect crystal, so a negative one means that the boundary binds it. Whether the guest would dissolve or precipitate isn't tested.", "known_errors": "In our tests on 6 cases in conducting compounds, twice the area moved the lowest segregation energy by 0.03 eV on average (3% of the mean size, and at most 0.05 eV), and the change in the work of separation by 0.02 eV on average (2% of the mean size, and at most 0.03 eV). Harder searches on other potentials found a form over 0.05 eV lower, in the bulk or at the boundary, in 1 of 20 random cases, and on the faces in 1 of 20. The wider cells were of NiAl, RuAl and TiN, the searches were in those, ZrN and TaN, and neither had a silicide or an antisite. Perfect IrAl is barely stable against vacancies, and in r²SCAN slightly unstable. ", "lab_check": "Too few measurements could be compared to pass or fail our segregation energies in conducting compounds. Against the only one, a loosely measured free energy in NiAl, r²SCAN bound the guest too strongly, by 438% of the measured size.", "clean_boundary": {"method": "r²SCAN", "crystal": "CsCl type", "sigma": 5, "disorientation_deg": 36.87, "energy_J_m2": 1.369, "excess_volume_A": 0.5, "work_of_separation_J_m2": 3.67, "roomiest_hole_radius_A": 2.25, "roomiest_hole_radius_in_the_bulk_A": 1.67, "repeat_in_coincidence_cells": 1, "found_by": "A search of 1,011 trials on interatomic potentials, ranked by the learned PET-MAD, varied the grains' slide, the boundary's number of atoms and its repeat, at the crystal's composition. r²SCAN relaxed the lowest candidates, and this is the lowest of those that ended soundly, or the simplest that ties with it."}, "in_the_perfect_crystal": [{"form": "in place of Ir", "r²SCAN": {"site_without_the_guest": {"neighbours": "8 Al at a mean 2.59 Å and 6 Ir at a mean 2.99 Å", "Voronoi_volume_A3": 13.4}, "guest_to_neighbours_A": {"Al": [2.56, 2.56, 2.56, 2.56, 2.56, 2.56, 2.56, 2.56], "Ir": [3.01, 3.01, 3.01, 3.01, 3.01, 3.01]}, "guest_Voronoi_volume_A3": 13.1, "largest_move_of_the_host_A": 0.03, "guest_Bader_charge_e": -1.93}}], "at_the_boundary": [{"form": "in place of Ir, 3.1 Å from the plane (the tightest site)", "such_places_per_nm2": 7.06, "r²SCAN": {"site_without_the_guest": {"neighbours": "8 Al at a mean 2.60 Å and 6 Ir at a mean 3.02 Å", "Voronoi_volume_A3": 13.6}, "guest_to_neighbours_A": {"Al": [2.48, 2.48, 2.56, 2.56, 2.61, 2.61, 2.62, 2.62], "Ir": [2.95, 3.0, 3.0, 3.01, 3.05, 3.16]}, "guest_Voronoi_volume_A3": 13.2, "largest_move_of_the_host_A": 0.04, "guest_Bader_charge_e": -1.95, "segregation_energy_eV": 0.3}}, {"form": "in place of Ir, on the plane (the roomiest site)", "such_places_per_nm2": 3.53, "r²SCAN": {"site_without_the_guest": {"neighbours": "8 Al at a mean 2.67 Å and 6 Ir at a mean 3.16 Å", "Voronoi_volume_A3": 15.3}, "guest_to_neighbours_A": {"Al": [2.62, 2.62, 2.62, 2.62, 2.68, 2.68, 2.68, 2.69], "Ir": [3.01, 3.01, 3.17, 3.17, 3.3, 3.3]}, "guest_Voronoi_volume_A3": 15.1, "largest_move_of_the_host_A": 0.03, "segregation_energy_eV": 0.44}}, {"form": "in place of Ir, 2.1 Å from the plane", "such_places_per_nm2": 7.06, "r²SCAN": {"site_without_the_guest": {"neighbours": "8 Al at a mean 2.62 Å and 5 Ir at a mean 2.99 Å", "Voronoi_volume_A3": 14.1}, "guest_to_neighbours_A": {"Al": [2.53, 2.53, 2.56, 2.57, 2.6, 2.6, 2.71, 2.71], "Ir": [2.91, 3.0, 3.0, 3.05, 3.06]}, "guest_Voronoi_volume_A3": 13.8, "largest_move_of_the_host_A": 0.03, "guest_Bader_charge_e": -2.04, "segregation_energy_eV": 0.63}}, {"form": "in place of Ir, 1.3 Å from the plane", "such_places_per_nm2": 7.06, "r²SCAN": {"site_without_the_guest": {"neighbours": "6 Al at a mean 2.58 Å and 5 Ir at a mean 2.88 Å", "Voronoi_volume_A3": 14.6}, "guest_to_neighbours_A": {"Al": [2.49, 2.49, 2.53, 2.53, 2.68, 2.68], "Ir": [2.53, 2.9, 3.0, 3.0, 3.0]}, "guest_Voronoi_volume_A3": 14.5, "largest_move_of_the_host_A": 0.03, "guest_Bader_charge_e": -1.46, "segregation_energy_eV": 0.83}}], "lowest_form": {"segregation_energy_eV": {"r²SCAN": 0.3, "PBEsol": 0.29, "RPBE": 0.28}, "agreement": "The methods agree on the sign. In r²SCAN, PBEsol and RPBE the guest prefers the bulk. They span 0.02 eV, or 7% of the largest."}, "cohesion": {"method": "The cell is parted at the weakest cut that was found for the clean boundary (others may be as weak) by 13 Å of vacuum, with a dipole correction, and relaxed. The change in the work of separation is the guest's energy on the faces less that in its lowest form at the boundary (Rice and Wang's measure), so a positive one strengthens it and a negative one embrittles it. This is ideal brittle parting, with no plasticity, and it matters only as far as the guest gathers there. r²SCAN relaxed 3 of the potential's forms on the faces.", "lab_check": "Too few measurements could be compared to pass or fail our changes to cohesion in conducting compounds. r²SCAN had the right sign for 0 of 2 guests that mechanical tests find to strengthen NiAl's boundaries, or for 2 of 2 with the guest left where the cut finds it. No other compound was checked.", "with_the_guest_in_its_lowest_form_on_or_just_under_either_face": {"form": "in place of Ir, 3.6 Å beneath the outermost plane of a face that ends in Al", "r²SCAN": {"site_without_the_guest": {"neighbours": "8 Al at a mean 2.62 Å and 6 Ir at a mean 2.97 Å", "Voronoi_volume_A3": 13.6}, "guest_to_neighbours_A": {"Al": [2.53, 2.53, 2.56, 2.56, 2.59, 2.59, 2.69, 2.69], "Ir": [2.91, 2.98, 2.99, 3.0, 3.0, 3.01]}, "guest_Voronoi_volume_A3": 13.3, "largest_move_of_the_host_A": 0.05, "guest_Bader_charge_e": -1.68, "change_in_work_function_eV": 0.02, "segregation_energy_eV": 0.78}, "change_in_work_of_separation_eV_per_guest": {"r²SCAN": 0.48, "PBEsol": 0.45, "RPBE": 0.41}, "at_this_coverage": {"r²SCAN": {"J_m2": 0.09, "percent_of_the_clean_work": 2.5}}, "agreement": "The methods agree on the sign. In r²SCAN, PBEsol and RPBE it raises the work of separation of the boundary. They span 0.07 eV, or 15% of the largest."}, "with_the_guest_left_where_that_cut_finds_it": "the same form"}, "structure": {"about": "The lowest form at the boundary, relaxed in r²SCAN, in Å, from the guest outwards. The boundary is normal to z.", "cell": [[8.981, 0.0, 0.0], [0.0, 9.467, 0.0], [0.0, 0.0, 25.613]], "atoms": "Ru 0.00 0.00 0.00; Al -1.48 -0.96 1.75; Al 1.48 -0.96 1.75; Al 1.48 0.90 -1.89; Al -1.48 0.90 -1.89; Al 1.48 -1.94 -0.91; Al -1.48 -1.94 -0.91; Al -1.49 1.87 1.09; Al 1.49 1.87 1.09; Ir 0.00 2.79 -0.98; Ir 3.00 0.00 -0.01; Ir -3.00 0.00 -0.01; Ir 0.00 -1.01 -2.84; Ir 0.00 -2.89 0.99; Ir 0.00 0.78 3.06; Ir 2.99 2.78 -0.98; Ir -2.99 2.78 -0.98; Ir 0.00 3.81 1.78; Ir 0.00 1.81 -3.83; Ir 2.99 -1.01 -2.83; Ir -3.00 -1.01 -2.83; Ir 2.99 -2.88 0.98; Ir -2.99 -2.87 0.98; Ir 0.00 -3.84 -1.93; Ir -2.99 0.79 3.07; Ir 3.00 0.79 3.07; Al 1.50 -0.96 4.36; Al -1.50 -0.96 4.36; Al 1.49 3.71 -2.84; Al -1.50 3.71 -2.84; Al 1.49 4.68 -0.02; Al -1.49 4.68 -0.02; Al -4.49 -0.96 1.77; Al 4.49 0.91 -1.91; Al 1.49 -0.11 -4.75; Al -1.50 -0.11 -4.75; Al 4.49 -1.96 -0.92; Al -4.49 1.88 1.10; Al 1.49 -2.90 -3.82; Al -1.50 -2.90 -3.82; Al -1.49 -3.80 3.06; Al 1.50 -3.80 3.06; Ir 2.99 3.80 1.78; Ir -2.99 3.80 1.78; Ir 2.99 1.81 -3.83; Ir -2.99 1.81 -3.83; Ir 2.99 -3.84 -1.92; Ir -2.99 -3.84 -1.92; Al -1.50 1.89 5.02; Al 1.50 1.89 5.02; Ir 0.00 3.82 4.36; Ir 0.00 -2.86 5.16; Ir 0.00 -1.97 -5.69; Ir 0.00 0.01 6.14; Al 4.49 -0.96 4.36; Al 4.49 3.71 -2.84; Al -4.49 4.68 -0.01; Ir 2.99 3.82 4.36; Ir -2.99 3.82 4.36; Al 4.49 -0.11 -4.74; Al 1.50 2.76 -5.74; Al -1.50 2.76 -5.74; Al 4.49 -2.90 -3.81; Ir 2.99 -2.86 5.16; Ir -2.99 -2.86 5.16; Al -4.49 -3.80 3.06; Ir 0.00 4.65 -4.74; Ir 0.00 0.80 -6.65; Ir 2.99 -1.97 -5.69; Ir -3.00 -1.97 -5.69; Ir 2.99 0.01 6.15; Ir -2.99 0.01 6.15; Al 4.49 1.89 5.02; Ir 2.99 4.65 -4.74; Ir -2.99 4.65 -4.74; Ir 2.99 0.79 -6.65; Ir -2.99 0.79 -6.65; Al 1.50 -1.96 7.06; Al -1.50 -1.96 7.06; Ir 0.00 2.78 7.12; Al 4.49 2.76 -5.73; Al 1.50 -3.89 -6.65; Al -1.50 -3.89 -6.65; Al 1.50 4.69 6.15; Al -1.50 4.69 6.15; Al 1.50 -1.09 -7.78; Al -1.50 -1.09 -7.78; Ir 2.99 2.78 7.12; Ir -2.99 2.78 7.12; Al 1.50 0.91 8.05; Al -1.50 0.91 8.05; Ir 0.00 3.66 -7.64; Al 4.49 -1.96 7.06; Al 1.50 1.76 -8.44; Al -1.50 1.76 -8.44; Al 4.49 -3.89 -6.65; Ir 0.00 -3.84 8.06; Al 4.49 4.69 6.15; Ir 0.00 -3.02 -8.45; Ir 2.99 3.66 -7.64; Ir -2.99 3.66 -7.64; Ir 0.00 -1.01 8.97; Al 4.49 -1.09 -7.78; Al 4.49 0.91 8.05; Ir 2.99 -3.84 8.06; Ir -2.99 -3.84 8.06; Ir 2.99 -3.02 -8.45; Ir -3.00 -3.02 -8.45; Ir 2.99 -1.01 8.97; Ir -2.99 -1.01 8.97; Al 4.49 1.76 -8.44; Ir 0.00 0.01 -9.74; Al 1.50 3.71 8.99; Al -1.50 3.71 8.99; Ir 0.00 1.81 9.97; Ir 2.99 0.01 -9.74; Ir -3.00 0.01 -9.74; Al 1.50 -2.91 9.96; Al -1.50 -2.91 9.96; Ir 2.99 1.81 9.97; Ir -2.99 1.81 9.97; Al 4.49 3.71 8.98; Al 1.50 4.59 -9.74; Al -1.50 4.59 -9.74; Al 1.50 -0.11 10.89; Al -1.50 -0.11 10.89; Al 1.50 1.76 -11.04; Al -1.50 1.76 -11.04; Al 4.49 -2.91 9.96; Ir 0.00 -3.02 -11.03; Al 4.49 4.59 -9.74; Al 4.49 -0.11 10.89; Ir 2.99 -3.02 -11.03; Ir -3.00 -3.02 -11.03; Ir 0.00 4.64 10.88; Al 1.50 -1.09 -11.69; Al -1.50 -1.09 -11.69; Ir 0.00 -1.98 11.82; Al 4.49 1.76 -11.04; Ir 2.99 4.64 10.88; Ir -3.00 4.64 10.88; Al 1.50 2.76 11.88; Al -1.50 2.76 11.88; Ir 2.99 -1.98 11.82; Ir -3.00 -1.98 11.82; Ir 0.00 3.66 -11.83; Al 4.49 -1.09 -11.69; Ir 2.99 3.66 -11.83; Ir -2.99 3.66 -11.83; Ir 0.00 0.79 12.79; Al 4.49 2.76 11.88; Ir 2.99 0.79 12.79; Ir -3.00 0.79 12.79; Al 1.50 -3.89 12.79; Al -1.50 -3.89 12.79; Al 4.49 -3.89 12.79"}, "run_times": ["relaxations with the learned potential PET-MAD, which propose the guest's sites, 3 runs (128 to 156 atoms): 63 to 103 s each on 16 vCPUs (AMD EPYC).", "r²SCAN relaxation, 8 runs (128 to 156 atoms): 139 to 1,009 s each on 8 vCPUs (AMD EPYC, Intel Xeon).", "r²SCAN single point, with a search for lower electronic states, in the DFT code, 3 runs (128 to 156 atoms): 34 to 68 s each on one H200.", "r²SCAN single point, with a search for lower electronic states, in the DFT code, 5 runs (128 to 156 atoms): 298 to 1,173 s each on 16 vCPUs (AMD EPYC, Intel Xeon).", "PBEsol stresses of the perfect crystal, for its lattice, in the DFT code (2 atoms): 8 s on 16 vCPUs (AMD EPYC).", "PBEsol single point, with a search for lower electronic states, in the DFT code, 4 runs (128 to 156 atoms): 130 to 509 s each on 16 vCPUs (AMD EPYC, Intel Xeon).", "RPBE stresses of the perfect crystal, for its lattice, in the DFT code (2 atoms): 8 s on 16 vCPUs (AMD EPYC).", "RPBE single point, with a search for lower electronic states, in the DFT code, 4 runs (128 to 156 atoms): 102 to 499 s each on 16 vCPUs (AMD EPYC, Intel Xeon).", "PBEsol single point, with a search for lower electronic states, in the DFT code, 2 runs (156 atoms): 19 to 29 s each on one H200.", "RPBE single point, with a search for lower electronic states, in the DFT code, 2 runs (156 atoms): 17 to 27 s each on one H200.", "r²SCAN relaxation, 5 runs (156 atoms): 183 to 721 s each on 16 vCPUs (AMD EPYC, Intel Xeon).", "r²SCAN single point, with a search for lower electronic states, in the DFT code, in which at least one calculation stopped for want of memory: 168 s on 16 vCPUs (Intel Xeon).", "r²SCAN single point, with a search for lower electronic states, in the DFT code (156 atoms): 77 s on one H100."]}